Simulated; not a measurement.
{"formula": "Mg3Au4Al4", "space_group": "Immm", "property": "orbital make-up of the electronic states", "method": {"name": "r²SCAN, with Löwdin's projections of the states", "program": "our DFT code", "known_error": "In our tests on 61 crystals, our DFT code and VASP agreed within 0.05 eV on a centre and 1 point on a share nine times in ten, but another choice of orbitals often changes a share by 10 to 60% of itself, and typically moves a centre by 0.1 eV, or by 0.3 for an early metal's d and 0.7 for a metal's p."}, "notes": ["Our DFT code projects the states on free atoms' orbitals, made orthogonal by Löwdin's method, and our own script averages over energy, so counts and shares are approximate.", "A shell's centre is the mean energy of the middle 80% of its filled states, over all its element's atoms, and its marks are the means around their 10% and 90% points. Its count includes its share of the bonds, so a formally empty shell has one too.", "Energies are from the Fermi level, and states are counted down to −12 eV, or −17 for Al 3p. A shell may have gaps between its marks, so its centre is a mean and needn't be a level. Weight in a distant band can pull a mark far out, and the centre too.", "Densities of states are of both spins, and are converged to about 5%, except beside narrow peaks and in dips. Those at the Fermi level are averaged over about 0.1 eV, so beside a steep edge they take in its tail.", "These states are calculated without spin–orbit coupling, which would split Au 5d."], "caution": "Some of these results are doubtful; see the notes after them.", "structure": {"cell": {"a": 4.002, "b": 7.56, "c": 13.406}, "sites": [["Mg", "2a", 0, 0, 0], ["Mg", "4j", 0.5, 0, 0.3883], ["Au", "4h", 0, 0.2029, 0.5], ["Au", "4i", 0, 0, 0.232], ["Al", "8l", 0, 0.3079, 0.3223]], "relaxed_in": "r²SCAN", "starting_structure": "a calculated one from the Alexandria database"}, "values": {"filled_shells": {"Au 5d": {"electrons_per_atom": 9.7, "centre_eV": -5.63, "lower_mark_eV": -6.8, "upper_mark_eV": -4.3}, "Al 3p": {"electrons_per_atom": 2.7, "centre_eV": -3.72, "lower_mark_eV": -7.8, "upper_mark_eV": -0.5}}, "states_at_the_fermi_level_per_eV_per_atom": 0.3, "mean_states_per_eV_per_atom_in_ranges_from_the_fermi_level": {"−1.5 to 0 eV": 0.34, "−0.3 to 0 eV": 0.33, "0 to 0.3 eV": 0.29, "0 to 1.5 eV": 0.27}, "shares_at_the_fermi_level_percent": {"Al 3p": 51, "Au 5d": 7, "the rest": 42}, "states_at_the_fermi_level_per_eV_per_atom_of_its_element": {"Au 5d": 0.061, "Al 3p": 0.43}}, "ground_state": {"method": "r²SCAN", "program": "our DFT code", "energy_above_hull_meV_per_atom": 66, "magnetic_order": "none"}, "notes_on_the_results": {"notes": ["Within 1.5 eV of the Fermi level the density of states, per eV and atom and averaged over about 0.1 eV, is highest (0.39) at −0.75 eV. Within 1.5 eV of the Fermi level it is lowest (0.26) at +1.15 eV.", "The rest of the states lies in shells that aren't named, such as most elements' outer s, or in no orbital, as between the atoms. At the Fermi level it is so large that the named shells are a poor description. Most metals' empty p shells aren't projected on, so their neighbours' counts and shares take in part of that weight."]}, "run_times": {"this_property": ["Our DFT code, r²SCAN single point with density of states (11 atoms, 9×9×9 k-mesh, 17×17×17 k-mesh for the density of states): 54 s on 16 vCPUs (AMD EPYC)."]}}